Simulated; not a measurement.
{"formula": "MnAlO3", "space_group": "P-1", "property": "magnetic ordering temperature, exchange couplings and magnons", "method": {"name": "r²SCAN linear response, with a classical Monte Carlo", "program": "The DFT code and UppASD 6.0.2"}, "notes": ["These values belong to the calculated collinear order, which may well not be the real one, and another order would have others.", "The spins are turned slightly, with all the electrons free to relax, and the energy is mapped on E = −Σ J e·e over pairs of unit vectors, so a positive J favours parallel spins.", "The response leaves out the U with which the crystal was relaxed.", "The model leaves out anisotropy, which can hold a collinear order against a small gain.", "The Curie–Weiss temperature is much rougher than an ordering temperature, and can have the wrong sign where couplings compete.", "A coupling's neighbours are the number of such pairs that an atom of its first site has, on average.", "With the same couplings, quantum spins S would have mean-field and Curie–Weiss temperatures (S + 1)/S times as large as these classical ones.", "The remaining notes are on the crystal's structure and ground state.", "In our tests on oxides, the gap in r²SCAN with a U missed measured ones by 0.5 eV on average, and was about as often too wide as too narrow.", "r²SCAN+U can choose the wrong magnetic order, or give one to a crystal that really has none."], "caution": "Some of these results are doubtful; see the notes after them.", "values": {"neel_temperature_K": 86, "mean_field_temperature_K": 228, "curie_weiss_temperature_K": -219, "model_keeps_the_order": false, "magnon_bandwidth_meV": null, "mean_spins_with_what_they_induce_μB": {"Mn": 3.96}, "chief_couplings": [{"pair": "Mn–Mn", "distance_Å": 2.82, "neighbours": 1, "spins": "opposed", "J_meV": -34.4}, {"pair": "Mn–Mn", "distance_Å": 2.88, "neighbours": 1, "spins": "opposed", "J_meV": -14.8}, {"pair": "Mn–Mn", "distance_Å": 2.96, "neighbours": 1, "spins": "opposed", "J_meV": -7.6}, {"pair": "Mn–Mn", "distance_Å": 3.99, "neighbours": 1, "spins": "opposed", "J_meV": -0.27}, {"pair": "Mn–Mn", "distance_Å": 5.51, "neighbours": 1, "spins": "opposed", "J_meV": -0.7}, {"pair": "Mn–Mn", "distance_Å": 5.51, "neighbours": 2, "spins": "parallel", "J_meV": 0.4}, {"pair": "Mn–Mn", "distance_Å": 6.11, "neighbours": 1, "spins": "opposed", "J_meV": 1.7}, {"pair": "Mn–Mn", "distance_Å": 6.64, "neighbours": 1, "spins": "opposed", "J_meV": -1.3}]}, "structure": {"cell": {"a": 4.793, "b": 4.921, "c": 5.175, "alpha": 63.66, "beta": 88.92, "gamma": 62.39}, "sites": [["Mn", "2i", 0.1436, 0.216, 0.4415], ["Al", "2i", 0.351, 0.8001, 0.0444], ["O", "2i", 0.0528, 0.9972, 0.2458], ["O", "2i", 0.2856, 0.2655, 0.7592], ["O", "2i", 0.4141, 0.3517, 0.2182]], "relaxed_in": "r²SCAN+U (U = 1.7 eV on Mn)", "starting_structure": "a calculated one from the Materials Project"}, "ground_state": {"method": "r²SCAN+U", "program": "dft", "energy_above_hull_meV_per_atom": 45, "magnetic_order": "antiferromagnetic"}, "notes_on_the_results": {"notes": ["In this calculation it is an insulator.", "All of one atom's couplings add up to: Mn +58.8 meV. In such a sum each counts as positive where it favours this order. The model fades them out between 7 and 14 Å, and each sum is of the faded ones, though the chief couplings are given whole. In the model, parallel spins lie 58 meV per spin above this order, with the structure held.", "Cooled in UppASD, the model ends in a spiral or canted state, 0.06 meV per spin below this order. That gain is 0.2% of the cooled state's energy. In that state the Mn–Mn pairs at 2.96 Å that are opposed in this order have a mean cosine of −0.91, and the Mn–Mn pairs at 6.11 Å that are opposed in this order have a mean cosine of −0.24.", "In a classical Monte Carlo (UppASD) the cooled state orders at 86 K, against 228 K in mean field. That state isn't the collinear order that was calculated, but is nearly level with it and has no net moment either, so its temperatures are taken for the crystal's.", "The response is on a k-mesh of 216 points, with a smearing of 0.05 eV.", "For Cr, Mn, Fe and Ni, r²SCAN's couplings are usually too strong (judging by Alaei et al., arXiv:2504.15764). Classical spins order too low, which partly hides that in the temperature."]}, "run_times": {"this_property": ["r²SCAN single point (10 atoms, 180 k-points, spin-polarised, light settings): 12 s on 16 vCPUs (AMD EPYC).", "r²SCAN single point with exchange couplings (10 atoms, 6×6×6 k-mesh, spin-polarised): 4.6 min on 4 vCPUs (Intel Xeon).", "UppASD, classical Heisenberg Monte Carlo temperature scan with the model's ground state (2 spins and 245 couplings per cell, supercells of some thousands of spins): 4.4 min on 2 vCPUs (AMD EPYC).", "Together these used 30 vCPU-minutes."]}}